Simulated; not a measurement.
{"formula": "Ag3SbS4", "space_group": "I-42m", "property": "electronic permittivity and Born charges", "method": {"name": "HSE06 perturbation theory, with the ions held, on the structure from r²SCAN", "program": "dft", "known_error": "In our tests of HSE06 on 19 crystals without moments, the electronic permittivity was typically 2% from the measured one, and at worst 35% too low."}, "notes": ["The indices and the reflectance, at normal incidence, hold well below the gap and above the vibrations, and the polarisability is by Clausius and Mossotti's relation. A single permittivity is a mean over directions, and the single index and the reflectance follow from the mean electronic permittivity. The principal indices are listed lowest first, and the birefringence is their spread.", "Tensors have x along a and y in the plane of a and b, and a Born tensor is that of the atom at its site's listed position, with a row for each direction of the field. An element's sites are numbered in the structure's order.", "The structure's stability wasn't tested in HSE06.", "The values leave out spin–orbit coupling.", "The remaining notes are on the crystal's structure and ground state.", "r²SCAN puts Cu's and Ag's filled d levels too high, so such a compound's gap is typically 0.6 to 1.1 eV too narrow, and can close."], "caution": "Some of these results are doubtful; see the notes after them.", "values": {"electronic_permittivity": 6.72, "refractive_index": 2.59, "principal_refractive_indices": [2.579, 2.579, 2.618], "birefringence": 0.039, "reflectance_below_the_gap": 0.196, "electronic_polarisability_Å3_per_formula_unit": 30.4, "electronic_permittivity_tensor": [[6.65, 0, 0], [0, 6.65, 0], [0, 0, 6.85]], "born_charges_e": [{"site": "Ag1", "mean": 1.17, "tensor": [[1.37, 0, 0], [0, 1.37, 0], [0, 0, 0.77]]}, {"site": "Ag2", "mean": 1.17, "tensor": [[1.12, -0.1, 0], [0.1, 1.12, 0], [0, 0, 1.26]]}, {"site": "Sb", "mean": 3.13}, {"site": "S", "mean": -1.66, "tensor": [[-1.68, -0.46, 0.41], [-0.46, -1.68, 0.41], [0.42, 0.42, -1.61]]}]}, "structure": {"cell": {"a": 5.813, "c": 11.484}, "sites": [["Ag", "2a", 0, 0, 0], ["Ag", "4d", 0, 0.5, 0.25], ["Sb", "2b", 0, 0, 0.5], ["S", "8i", 0.2356, 0.2356, 0.3796]], "relaxed_in": "r²SCAN", "starting_structure": "a calculated one from the Open Quantum Materials Database"}, "ground_state": {"method": "r²SCAN", "program": "dft", "energy_above_hull_meV_per_atom": 14, "magnetic_order": "none"}, "notes_on_the_results": {"notes": ["Where the gap without exact exchange is narrow or closed, as it is here, HSE06's electronic permittivity can be far off."]}, "run_times": {"this_property": ["HSE06 single point (8 atoms, 75 k-points): 19 s on 16 vCPUs (AMD EPYC).", "HSE06 DFPT permittivity and Born charges with their ground state (8 atoms, 75 k-points, 672-point k-mesh for the field's response in a reduced basis, 2×2×2 k-mesh for the exact exchange in that response): 20 min on 32 vCPUs (AMD EPYC).", "Together these used 11 vCPU-hours."]}}